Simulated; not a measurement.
{"film": "amorphous SiBCN with 8% H", "gas": "Ne", "method": "Plane-wave PAW DFT in VASP 6.6.1, at Γ, in fixed periodic cells with one neutral molecule or atom of the gas. The learned potential PET-MAD-S 1.6, with D3, proposed the sites and paths, and chose the optimiser's steps. Any structure here was then relaxed on r²SCAN+rVV10's own forces, with a cutoff of 400 eV and VASP's standard PAW datasets for most non-metals. Those settings also gave the vibrations, and leave multiple bonds such as N₂'s about 1% too long. Energies are single points at those structures, with more accurate datasets and a cutoff of 600 eV, in r²SCAN+rVV10, rev-vdW-DF2, PBE0-D3(BJ) and r²SCAN. The last lacks long-range dispersion, and any of them may prefer another site or path than the first's. Spin is assumed to be absent. Energies have no zero-point or thermal term, unless they say so.", "cells": "The film is modelled by 5 periodic cells, with no surface, which were chosen from 12 for a low energy and a wide gap. Each was built from chosen groups, with no dangling bond, by Wooten, Winer and Weaire's bond switching on our own rough springs, at a chosen 2.3 g/cm³, so its chemistry is assumed, and a deposited film has more defects. The learned potential PET-MAD-S 1.6 then relaxed each, with or without a brief anneal, and kept whichever of 20 or more local disturbances lowered it, and r²SCAN+rVV10 relaxed it to zero stress. Relaxing them broke a few bonds in four of the five, so their gaps may be those of defects. This case tried 5 of them, with their atoms relaxed again in VASP.", "check_against_measurements": "This case has no verdict of its own. r²SCAN+rVV10's medians, with zero-point energy, were compared with measurements by marks that were set beforehand. For He, Ne, H₂, O₂, Ar and N₂ in plain, melt-quenched amorphous SiO₂ they're 0.07 eV from silica glass's heats of solution on average, and five bind too strongly. That passes the mark of 0.1 eV, but is 64% of their mean size, so it shows little more than that they're small. SiO₂ of ordinary density that was built by bond switching does the same.", "known_errors": "These are in r²SCAN+rVV10, with percentages of the values' mean size. A case's cells scatter by 0.12 eV (33%) on average, as a standard deviation, so a median of five is itself rough. In cells of 22 films, nearly all of light elements, eight k-points, relaxing at the final settings, or single points in a second code (our DFT code) each moved the value by at most 0.006 eV (under 2%) on average, as did eight copies of the cell with one molecule, in the learned potential. A harder search from another seed found a site more than 0.05 eV lower in 1 of 30 cells, by 0.38 eV (57% of that one).", "film_alone": {"atoms_in_a_cell": {"Si": 28, "B": 24, "N": 54, "C": 8, "H": 10}, "density_g_per_cm3": 2.39, "median_gap_at_Γ_eV": {"r²SCAN+rVV10": 2.67, "rev-vdW-DF2": 2.27, "PBE0-D3(BJ)": 4.09, "r²SCAN": 2.69}}, "definitions": "A cell's energy of solution is that of moving one molecule or atom from the vacuum to the lowest site found in that cell, and is negative where it binds. The gas has to stay whole, with no new covalent bond, though it may bind to a metal's ion, and H₂O, NH₃, HF and H₂ to any cation. The potential relaxed it from dozens of starts in each cell, and r²SCAN+rVV10 from the lowest few of those. A real film also has rare sites that cells so small lack, which could hold the first of a gas more tightly. The gas's vibrations are harmonic, with the film held. One whose force constant is negative or under 0.05 eV/Å² is listed as soft, and is raised to that wherever it's used. The film's strain energy is that of its atoms as they stand, with the gas taken away, minus the relaxed film's. Two of the film's atoms count as bonded up to 0.33 Å beyond their covalent radii's sum, but not a metal to a metal, Si or Ge, nor two cations that only share an edge. A bond is listed as broken or made only if their distance also changes by more than 0.5 Å.", "cells_with_a_value": 5, "median_energy_of_solution_eV": {"r²SCAN+rVV10": -0.18, "rev-vdW-DF2": -0.12, "PBE0-D3(BJ)": -0.09, "r²SCAN": -0.06}, "methods_with_dispersion_agree": {"on_the_sign": true, "spread_eV": 0.09, "as_a_percent_of_r²SCAN+rVV10's": 50}, "r²SCAN+rVV10's_median_with_the_gas's_zero-point_energy_eV": -0.17, "by_cell": {"cell 1": {"energy_above_the_free_gas_eV": {"r²SCAN+rVV10": -0.19, "rev-vdW-DF2": -0.13, "PBE0-D3(BJ)": -0.1, "r²SCAN": -0.07}, "r²SCAN+rVV10": {"zero-point_energy_above_the_free_gas's_eV": 0.01, "gas's_wavenumbers_per_cm": [50, 50, 70], "nearest_contacts_Å": "Ne···H 3.17, Ne···B 3.20, Ne···N 3.20, Ne···N 3.22, Ne···N 3.24, Ne···B 3.28", "gas's_Bader_charge": -0.02, "from_its_centre_to_the_untouched_film's_nearest_atom_Å": 3.16, "film's_largest_move_Å": "H 0.01", "film's_strain_energy_eV": 0.0, "film's_bonds_changed": "none", "film's_atoms_within_4_Å_of_that_centre": "H -0.19 -1.19 2.93; B -1.89 -1.06 -2.35; N -2.52 0.22 -1.97; N 1.81 2.60 0.61; N 1.99 -1.98 -1.63; B 1.89 1.19 -2.41; N 0.77 -0.87 3.09; B 1.42 2.34 1.87; H 0.28 -2.88 1.82; N 2.96 0.99 -1.47; B 1.81 -1.68 2.44; N -3.28 -1.12 0.30; N 1.30 -2.87 1.68; N -0.89 -1.10 -3.35; N -2.24 -2.34 -1.64; Si -3.57 0.29 -0.66; B -2.80 -2.37 -0.32; N 1.29 2.53 -2.44; Si -0.39 3.09 -2.17; B 3.05 -2.21 -0.60; B 2.37 -1.11 -2.80; N -3.48 1.72 0.35; C 1.68 0.13 -3.52; Si 3.19 2.27 -0.42; C 0.91 2.17 3.19; Si -0.07 0.26 -3.97; N -2.10 3.03 -1.53"}}, "cell 2": {"energy_above_the_free_gas_eV": {"r²SCAN+rVV10": -0.18, "rev-vdW-DF2": -0.13, "PBE0-D3(BJ)": -0.1, "r²SCAN": -0.07}, "r²SCAN+rVV10": {"zero-point_energy_above_the_free_gas's_eV": 0.01, "gas's_wavenumbers_per_cm": ["soft", 30, 70], "nearest_contacts_Å": "Ne···H 3.00, Ne···N 3.20, Ne···N 3.38, Ne···N 3.45, Ne···Si 3.46, Ne···N 3.49", "gas's_Bader_charge": -0.02, "from_its_centre_to_the_untouched_film's_nearest_atom_Å": 3.0, "film's_largest_move_Å": "H 0.01", "film's_strain_energy_eV": 0.0, "film's_bonds_changed": "none", "film's_atoms_within_4_Å_of_that_centre": "H 0.20 -2.85 -0.91; N -0.20 0.05 -3.19; N -1.39 0.66 3.01; N 1.12 -0.26 3.26; Si -0.45 -0.80 3.34; N -1.52 2.98 -0.98; Si 0.59 -3.10 1.52; N 0.14 -3.52 -0.13; N -0.66 -2.36 2.56; N -2.84 -0.73 -2.04; N 2.52 0.29 -2.59; B -0.48 1.40 -3.33; N 1.66 2.98 -1.33; N 2.23 -2.40 1.96; N -0.88 3.29 1.80; Si -1.74 -0.73 -3.39; H -2.40 0.58 3.05; Si 2.59 -0.94 2.84; Si -0.03 3.67 -1.50; Si 2.09 2.03 -2.71; N -3.63 1.35 -1.00"}}, "cell 3": {"energy_above_the_free_gas_eV": {"r²SCAN+rVV10": -0.16, "rev-vdW-DF2": -0.12, "PBE0-D3(BJ)": -0.09, "r²SCAN": -0.06}, "r²SCAN+rVV10": {"zero-point_energy_above_the_free_gas's_eV": 0.01, "gas's_wavenumbers_per_cm": [30, 50, 60], "nearest_contacts_Å": "Ne···H 2.49, Ne···H 2.87, Ne···N 3.27, Ne···H 3.27, Ne···N 3.29, Ne···N 3.35", "gas's_Bader_charge": -0.02, "from_its_centre_to_the_untouched_film's_nearest_atom_Å": 2.47, "film's_largest_move_Å": "H 0.03", "film's_strain_energy_eV": 0.0, "film's_bonds_changed": "none", "film's_atoms_within_4_Å_of_that_centre": "H -1.03 2.27 -0.07; H -1.15 1.02 -2.42; N 1.82 0.58 -2.65; H -0.27 -0.31 3.24; N 2.68 -1.02 1.61; N -1.47 2.96 0.54; N 3.32 0.51 -0.66; N 0.60 0.18 3.46; N 0.48 2.84 -2.03; N -1.79 1.80 -2.52; B 3.04 0.08 -2.01; B 1.63 2.04 -2.59; N -3.34 1.28 1.07; Si 2.03 -0.68 3.14; Si 3.81 -0.74 0.41; N 0.83 3.76 0.77; B -2.69 2.61 1.19; B 2.61 -2.93 -0.65"}}, "cell 4": {"energy_above_the_free_gas_eV": {"r²SCAN+rVV10": -0.18, "rev-vdW-DF2": -0.1, "PBE0-D3(BJ)": -0.08, "r²SCAN": -0.06}, "r²SCAN+rVV10": {"zero-point_energy_above_the_free_gas's_eV": 0.01, "gas's_wavenumbers_per_cm": [40, 70, 100], "nearest_contacts_Å": "Ne···H 2.58, Ne···H 2.72, Ne···H 2.95, Ne···N 3.07, Ne···N 3.07, Ne···N 3.10", "gas's_Bader_charge": -0.03, "from_its_centre_to_the_untouched_film's_nearest_atom_Å": 2.57, "film's_largest_move_Å": "H 0.01", "film's_strain_energy_eV": 0.0, "film's_bonds_changed": "none", "film's_atoms_within_4_Å_of_that_centre": "H -1.70 -1.84 -0.60; H 0.86 1.72 1.92; H 1.33 0.00 2.64; N 0.63 0.70 -2.92; N -0.18 2.67 -1.50; N -0.92 -1.90 2.27; Si 0.77 -2.10 2.31; N 1.90 -0.87 2.48; B 0.78 2.05 -2.40; B -1.76 2.52 1.09; N 0.97 -3.01 0.91; N 0.65 1.51 2.90; N -1.59 -2.86 -0.67; N -2.18 1.66 2.11; B -0.77 0.38 -3.36; N -1.99 0.92 -2.70; H 3.31 -0.36 -1.06; Si 0.06 -3.46 -0.49; H -0.90 -2.36 -2.60; B -1.96 -1.17 2.83; N -0.58 3.38 1.22; Si -1.01 1.37 3.27; Si 0.36 3.69 -0.21; N -2.59 2.67 -0.04; N 1.24 -3.19 -1.79; N 2.05 3.33 -0.33; Si -1.59 2.62 -2.49; B 1.08 -2.39 -3.02"}}, "cell 5": {"energy_above_the_free_gas_eV": {"r²SCAN+rVV10": -0.16, "rev-vdW-DF2": -0.1, "PBE0-D3(BJ)": -0.08, "r²SCAN": -0.06}, "r²SCAN+rVV10": {"zero-point_energy_above_the_free_gas's_eV": 0.01, "gas's_wavenumbers_per_cm": [40, 60, 90], "nearest_contacts_Å": "Ne···H 2.42, Ne···H 3.11, Ne···N 3.16, Ne···N 3.17, Ne···H 3.17, Ne···N 3.21", "gas's_Bader_charge": -0.02, "from_its_centre_to_the_untouched_film's_nearest_atom_Å": 2.4, "film's_largest_move_Å": "H 0.03", "film's_strain_energy_eV": 0.0, "film's_bonds_changed": "none", "film's_atoms_within_4_Å_of_that_centre": "H -0.16 -1.61 -1.80; H -2.58 -1.62 0.61; N -1.17 1.40 2.58; N 1.00 2.57 1.56; H 3.13 -0.51 0.12; N 0.05 -2.60 -1.89; Si -2.15 2.12 1.34; N 1.74 0.59 -2.79; N -1.11 3.13 0.53; N -0.59 2.46 -2.21; N -2.84 0.85 -1.61; N -3.19 0.92 0.80; B -3.41 0.04 -0.38; N 3.40 0.18 -0.59; B 0.03 2.24 2.66; Si 2.85 -0.53 -2.10; N -3.29 -1.42 -0.09; N 2.54 -2.14 -1.51; H 2.42 0.31 2.75; B 1.40 -3.03 -1.66; Si 0.99 2.18 -2.91; B 0.16 3.65 1.07; B 2.31 2.38 2.05; Si -1.15 3.63 -1.09; H 1.44 0.24 -3.71"}}}, "run_times": ["r²SCAN+rVV10 relaxation and vibrations of the free gas, in VASP (1 atoms): 50 s on 16 vCPUs (AMD EPYC).", "single points in r²SCAN+rVV10, then rev-vdW-DF2, then r²SCAN, then PBE0-D3(BJ), in VASP, 16 runs (1 to 125 atoms): 209 to 1,694 s each on 16 vCPUs (AMD EPYC, Intel Xeon).", "r²SCAN+rVV10 relaxation of the film alone, in VASP, 6 runs (124 atoms): 172 to 258 s each on 16 vCPUs (AMD EPYC, Intel Xeon).", "the search for sites and paths with the learned potential PET-MAD-S 1.6, 5 runs (125 atoms): 869 to 1,534 s each on 16 vCPUs (AMD EPYC, Intel Xeon).", "r²SCAN+rVV10 relaxation of the gas at a site, in VASP, 18 runs (125 atoms): 130 to 725 s each on 16 vCPUs (AMD EPYC, Intel Xeon).", "r²SCAN+rVV10 search for the saddle at a top, in VASP, 9 runs (125 atoms): 310 to 1,045 s each on 16 vCPUs (AMD EPYC).", "r²SCAN+rVV10 relaxations from both sides of the highest top, in VASP, 5 runs (125 atoms): 964 to 2,028 s each on 16 vCPUs (AMD EPYC, Intel Xeon).", "single points in r²SCAN+rVV10, in VASP, 10 runs (124 atoms): 171 to 262 s each on 16 vCPUs (AMD EPYC, Intel Xeon).", "r²SCAN+rVV10 vibrations of the gas in the held film, in VASP, 10 runs (125 atoms): 248 to 534 s each on 16 vCPUs (AMD EPYC, Intel Xeon)."]}